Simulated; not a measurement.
{"formula": "CsTlMoCl6", "space_group": "P312", "property": "magnetic ground state among collinear orders", "method": {"name": "r²SCAN+U+rVV10 (U = 2.7 eV on Mo)", "program": "dft", "known_error": "On oxides and halides with a U in our tests, it told rightly whether a magnet has a net moment or is an antiferromagnet in 158 of 184, missed measured ordered moments by 0.3 μB on average, and gave an order to 10 of 11 that really have none. Its competing phases and elements may have used any of our builds. Put on one zero, their energies agreed within 0.13 meV per atom in nine of ten, but about one magnetic run in fifty ended in another state."}, "notes": ["The moments are spins alone, and a site's is that within a sphere whose radius is about 0.4 of its atom's shortest bond. That holds only a third to three quarters of a 4d or 5d ion's spin.", "The values with spin–orbit coupling rest on a further run, with no atom moved and the spins started along c. All the others leave it out."], "caution": "Some of these results are doubtful; see the notes after them.", "values": {"magnetic_order": "antiferromagnetic", "kind_of_order_is_decided_in_this_method": false, "net_moment_μB_per_formula_unit": 0.0, "site_moments_μB": {"Mo": [1.49, -1.49]}, "with_spin_orbit": {"sizes_of_spin_moments_μB": {"Mo": 1.49}}, "without_it_on_the_same_k_points": {"sizes_of_spin_moments_μB": {"Mo": 1.49}}, "list_of_orders": [{"order": "the ground state's order (spins opposed in all of the Mo–Mo pairs at 6.47 Å and none at 7.53 Å)", "energy_meV_per_magnetic_atom": -0.4}, {"order": "parallel spins", "energy_meV_per_magnetic_atom": 0}, {"order": "spins opposed in all of the Mo–Mo pairs at 6.47 Å and 2/3 at 7.53 Å", "energy_meV_per_magnetic_atom": 3.9}, {"order": "spins opposed in half of the Mo–Mo pairs at 6.47 Å and 2/3 at 7.53 Å", "energy_meV_per_magnetic_atom": 4.1}]}, "structure": {"cell": {"a": 7.532, "c": 6.469}, "sites": [["Cs", "1a", 0, 0, 0], ["Tl", "1d", "1/3", "2/3", 0.5], ["Mo", "1f", "2/3", "1/3", 0.5], ["Cl", "6l", 0.4109, 0.0708, 0.7163]], "relaxed_in": "r²SCAN+U+rVV10 (U = 2.7 eV on Mo)", "starting_structure": "a calculated one from the Alexandria database"}, "ground_state": {"method": "r²SCAN+U+rVV10", "program": "dft", "energy_above_hull_meV_per_atom": 115}, "notes_on_the_results": {"notes": ["By their coarse meshes of k-points, the list's energies can be several meV off.", "The magnetic order is undecided, since the lowest states are too close to rank with confidence. One of them has a net moment of 2.0 μB per formula unit, and the values are for another. Spins are opposed in all of the Mo–Mo pairs at 6.47 Å and in none at 7.53 Å. The spins form alternating (001) layers, 6.5 Å apart. With its spins parallel, the net moment is 2.00 μB per formula unit, which counts the spin outside the spheres too.", "This is the lowest state found from ten collinear starts. The list's distances and energies, per Mo, are from rougher runs with fewer k-points, on the structure relaxed from parallel spins. With the full k-points, and relaxed only where that promised a gain, this state lies 0.4 meV per Mo below parallel spins. Relaxing this order promised next to no gain, so its structure is the one to which the parallel start relaxed. The gap depends on the order: in r²SCAN+U+rVV10 and on the same k-points, another state, with a net moment of 2.0 μB per formula unit, has a gap that is 0.14 eV narrower. The list leaves out further states, from +4.3 up.", "The electrons with a U may settle in several states, and this is the lowest that a search found in this cell.", "The gap in r²SCAN+U+rVV10 may be too narrow, but a U on Mo or W can also open a gap in a crystal that is really a metal."]}}